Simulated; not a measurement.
{"material": "amorphous SiO₂/largely crystalline HfO₂ with an oxide layer of 75% Ge and 25% Y", "family": "dipole layers between amorphous silica and largely crystalline hafnia", "design": {"dopant": "Ge", "codopant": "Y", "share": 25}, "added_cations_1e14_per_cm2": {"Ge": 5.44, "Y": 1.81}, "method": "Learned potentials made this structure. NEP89 quenched the two films, and PET-MAD relaxed them, and then, with every mass set to 25 u, melted the middle of the stack at 5000 K, held it at 3200 K for 4.5 ps, cooled it to 1400 K in 9 ps and then to 100 K, and relaxed it. r²SCAN at 500 eV (PAW, Γ point, dipole correction) then relaxed it for up to 12 steps, towards 0.12 eV/Å. Atoms tagged 0 stayed where the potentials put them, and those tagged 2 moved as one body. The undoped stacks' and crystalline oxides' values were calculated beforehand in the DFT code, with the same PAW files. A threshold shift is the vacuum step of a blank, which is the same stack with a layer of HfO₂, less this stack's.", "check_against_measurements": "This method missed its check: for six elements, differences between mean shifts were 0.32 V off, where 0.25 was allowed and predicting no change gives 0.44. That supports a large change's direction, and not its size. The other quantities are unchecked. No measured shift was compared for Ge. Measured with Y alone, in other stacks: −0.14 V for 0.1 nm of its oxide, and −0.22 V for 0.7 nm (Zheng et al., IEEE Transactions on Electron Devices, 2022).", "limits": "There is no silicon channel, gate metal or fixed charge, and the layer was put at the interface by hand. The potentials have no explicit long-range electrostatics. PET-MAD's energies favour large dipoles more than r²SCAN's do, so it probably exaggerates differences between layers. The slab's free faces can set its gap. The melt's height is fixed by an assumed volume for each oxide, which the added thickness mostly repeats.", "note": "This is one small glass. Its step scatters from glass to glass by 0.6 to 1.2 V, depending on the layer, so only the mean of many is a prediction. A state's shares are as the DFT code divides it among the atoms, and another division would give other shares.", "zero_of_the_shifts": "The blank only adds HfO₂ to HfO₂, which should shift nothing, yet its vacuum step lies 0.26 ± 0.05 V from that of the stack with no layer, for an unknown cause. So the zero of these shifts is unsure by about that much, and those from the blank were mostly more negative than the measured ones. This layer's mean shift is negative from the blank and positive from the stack with no layer, so the calculation doesn't show which way it moves a threshold.", "threshold_shift_of_all_cells_V": {"mean": -0.084, "standard_error": 0.071, "cells": 126, "mean_from_the_stack_with_no_layer": 0.177}, "r2SCAN": {"vacuum_step_hafnia_less_silica_eV": -4.286, "slab_gap_eV": 1.077, "highest_filled_state_shares": {"O": 0.95, "Si": 0.05, "Hf": 0.0, "Ge": 0.0, "Y": 0.01}, "lowest_empty_state_shares": {"O": 0.47, "Si": 0.0, "Hf": 0.44, "Ge": 0.08, "Y": 0.01}, "threshold_shift_V": 2.642, "largest_force_left_eV_per_angstrom": 0.081, "dopants": {"Ge": {"effective_coordination_number": 4.06, "oxygen_bond_angstrom": 1.765, "share_of_its_oxygens_on_Si": 0.36, "share_of_its_oxygens_on_Hf": 0.68}, "Y": {"effective_coordination_number": 4.43, "oxygen_bond_angstrom": 2.278, "share_of_its_oxygens_on_Si": 0.6, "share_of_its_oxygens_on_Hf": 0.4}}, "Si_O_Si_bridges": 40, "oxygens_on_one_Si": 16, "O_O_bonds": 0}, "structure_from_the_learned_potentials": {"cell_angstrom": [10.5, 10.5, 29.0], "elements": "O Si Si O O Si Si O O Si O O Si O O O O O Si O O O O O O O O O Si O O Si O O O Si Si O O O Si O O O Si O O Si O O Si Si Si O Si O O O O Si O O Si Si Si O Si Si O O O O O O Hf O Hf Hf O O O O Hf Hf O Hf O O O O O O Hf Hf O O Hf Hf O O Hf O O Hf Hf O O O O Hf Hf O O Hf O O Hf O O O O O Hf O O Hf O Hf O Hf O O O O Hf O O O Hf O O O O Hf O O Ge O O Y Ge O O Y O O O Ge O O O Ge O Ge O O Ge", "tags": "01110100000101101000111101010101000000001111011110100011100101011101100111221122212122111222121122112212222111121121112212121211122222121122112111111111111111111111111", "positions_angstrom": [[0.079, 10.281, 7.63], [7.94, 4.896, 11.213], [7.427, 7.345, 15.189], [0.966, 3.52, 9.764], [1.404, 2.57, 7.426], [6.837, 2.954, 9.146], [5.028, 10.358, 6.995], [2.867, 2.865, 5.316], [10.083, 4.404, 7.65], [9.795, 4.608, 6.039], [2.537, 8.238, 8.399], [7.928, 3.99, 9.88], [1.362, 2.436, 5.805], [6.839, 1.438, 9.729], [6.789, 10.123, 13.648], [9.0, 10.304, 5.471], [8.38, 8.006, 14.1], [5.268, 10.115, 8.574], [1.043, 3.939, 8.226], [8.203, 4.44, 5.687], [0.602, 9.439, 9.804], [6.719, 6.08, 14.42], [0.958, 5.452, 12.237], [3.516, 3.816, 11.714], [4.459, 1.349, 6.691], [8.188, 3.988, 12.554], [0.972, 0.906, 5.415], [6.066, 9.774, 11.076], [0.024, 10.211, 5.993], [3.527, 3.7, 16.802], [4.045, 9.175, 6.462], [5.846, 6.258, 13.01], [6.815, 3.069, 7.47], [0.403, 8.743, 5.472], [2.076, 5.134, 7.832], [9.358, 0.05, 8.683], [3.682, 5.298, 8.053], [0.218, 3.483, 5.278], [10.279, 6.094, 5.589], [7.656, 1.917, 5.352], [5.704, 9.478, 12.611], [2.38, 3.971, 14.194], [8.418, 6.788, 16.35], [4.641, 5.244, 13.592], [0.621, 7.326, 6.212], [3.801, 5.161, 9.644], [6.557, 5.686, 11.687], [6.596, 10.334, 9.604], [8.052, 9.587, 9.332], [2.228, 7.192, 6.001], [8.561, 3.365, 13.954], [4.264, 2.882, 6.162], [7.805, 0.562, 6.216], [8.265, 0.832, 7.762], [0.091, 6.604, 11.428], [5.564, 3.522, 9.942], [5.528, 7.835, 12.839], [6.435, 10.212, 6.212], [4.238, 3.925, 7.42], [3.973, 3.591, 10.148], [4.31, 6.599, 7.3], [0.97, 6.893, 10.153], [3.308, 7.849, 7.01], [3.788, 3.894, 13.239], [1.041, 8.106, 9.039], [9.802, 1.153, 9.756], [7.058, 3.302, 5.9], [8.065, 0.313, 14.364], [4.284, 10.12, 13.074], [5.545, 3.432, 5.283], [0.199, 7.421, 7.796], [9.107, 6.018, 11.158], [1.833, 7.396, 20.034], [4.541, 7.393, 20.088], [4.224, 3.726, 22.196], [0.342, 3.729, 23.671], [5.903, 8.959, 19.612], [3.108, 0.063, 18.494], [5.64, 5.481, 21.713], [3.11, 5.476, 21.908], [2.784, 0.225, 23.719], [4.642, 9.026, 17.921], [6.888, 1.975, 23.297], [1.144, 5.674, 19.673], [8.361, 5.477, 21.908], [6.889, 8.975, 23.297], [2.088, 1.318, 12.356], [6.44, 3.029, 17.782], [8.499, 4.974, 18.026], [8.033, 7.225, 23.72], [5.593, 3.729, 23.668], [5.637, 1.979, 21.711], [2.046, 2.53, 16.105], [1.639, 8.974, 23.298], [4.525, 3.781, 20.024], [9.13, 2.019, 18.261], [1.639, 5.475, 23.299], [4.226, 7.227, 22.198], [9.726, 0.137, 19.915], [7.056, 3.607, 20.11], [1.639, 1.976, 23.296], [0.343, 0.229, 23.67], [7.974, 1.896, 14.048], [9.476, 3.726, 22.196], [9.475, 7.228, 22.197], [0.342, 7.231, 23.673], [0.388, 1.98, 21.713], [1.749, 3.485, 19.501], [1.6, 1.4, 17.717], [8.575, 7.158, 18.432], [5.365, 5.714, 19.591], [3.111, 8.975, 21.908], [5.457, 6.076, 17.426], [9.694, 4.938, 16.324], [8.034, 0.225, 23.719], [0.461, 3.549, 16.702], [1.363, 7.65, 16.515], [1.778, 0.19, 19.936], [2.784, 7.223, 23.721], [3.11, 1.978, 21.907], [4.44, 2.532, 13.852], [8.36, 8.977, 21.908], [0.419, 1.866, 19.513], [2.785, 3.725, 23.722], [1.897, 9.026, 17.874], [9.474, 0.227, 22.195], [4.537, 0.054, 20.033], [5.774, 2.024, 19.555], [6.948, 0.421, 19.249], [4.224, 0.227, 22.196], [5.592, 0.23, 23.669], [0.39, 5.481, 21.714], [8.361, 1.977, 21.907], [5.592, 7.23, 23.672], [0.623, 8.936, 19.633], [0.389, 8.98, 21.712], [3.274, 7.336, 16.057], [9.8, 3.677, 20.025], [6.889, 5.475, 23.298], [5.639, 8.979, 21.714], [3.128, 5.452, 18.834], [3.997, 1.934, 18.491], [8.035, 3.725, 23.721], [8.504, 10.464, 17.962], [3.315, 2.246, 9.65], [8.16, 0.115, 15.992], [3.327, 1.019, 13.46], [7.358, 8.777, 18.17], [0.561, 8.693, 15.115], [5.842, 4.215, 16.159], [0.899, 4.84, 13.797], [0.059, 7.914, 12.403], [9.828, 8.844, 17.98], [1.376, 1.353, 10.198], [0.336, 6.241, 17.754], [9.781, 7.187, 20.046], [10.183, 3.603, 14.179], [8.329, 3.484, 18.95], [2.675, 0.95, 15.11], [0.544, 5.965, 15.111], [6.144, 8.182, 15.753], [9.956, 8.729, 13.776], [8.037, 4.08, 15.354], [3.29, 3.665, 18.65], [9.455, 10.379, 13.617], [6.987, 6.908, 19.667], [4.815, 7.659, 16.776]]}, "structure_after_r2SCAN": {"cell_angstrom": [10.5, 10.5, 29.0], "elements": "O Si Si O O Si Si O O Si O O Si O O O O O Si O O O O O O O O O Si O O Si O O O Si Si O O O Si O O O Si O O Si O O Si Si Si O Si O O O O Si O O Si Si Si O Si Si O O O O O O Hf O Hf Hf O O O O Hf Hf O Hf O O O O O O Hf Hf O O Hf Hf O O Hf O O Hf Hf O O O O Hf Hf O O Hf O O Hf O O O O O Hf O O Hf O Hf O Hf O O O O Hf O O O Hf O O O O Hf O O Ge O O Y Ge O O Y O O O Ge O O O Ge O Ge O O Ge", "tags": "01110100000101101000111101010101000000001111011110100011100101011101100111221122212122111222121122112212222111121121112212121211122222121122112111111111111111111111111", "positions_angstrom": [[0.079, 10.281, 7.63], [8.185, 4.606, 11.1], [7.789, 6.946, 14.993], [0.994, 3.494, 9.755], [1.404, 2.57, 7.426], [6.912, 2.829, 9.099], [5.028, 10.358, 6.995], [2.867, 2.865, 5.316], [10.083, 4.404, 7.65], [9.795, 4.608, 6.039], [2.537, 8.238, 8.399], [8.114, 3.762, 9.758], [1.362, 2.436, 5.805], [6.844, 1.335, 9.758], [7.081, 9.741, 13.481], [9.0, 10.304, 5.471], [8.725, 7.661, 13.937], [5.268, 10.115, 8.574], [1.043, 3.939, 8.226], [8.203, 4.44, 5.687], [0.607, 9.317, 9.864], [7.069, 5.698, 14.231], [1.332, 5.09, 12.003], [3.71, 3.608, 11.633], [4.459, 1.349, 6.691], [8.374, 3.614, 12.398], [0.972, 0.906, 5.415], [6.143, 9.536, 10.982], [0.024, 10.211, 5.993], [3.879, 3.213, 16.584], [4.045, 9.175, 6.462], [6.11, 5.924, 12.886], [6.815, 3.069, 7.47], [0.403, 8.743, 5.472], [2.076, 5.134, 7.832], [9.358, 0.05, 8.683], [3.682, 5.298, 8.053], [0.218, 3.483, 5.278], [10.279, 6.094, 5.589], [7.656, 1.917, 5.352], [5.917, 9.136, 12.504], [2.655, 3.601, 14.075], [8.784, 6.34, 16.128], [4.97, 4.859, 13.542], [0.621, 7.326, 6.212], [3.847, 5.094, 9.639], [6.819, 5.41, 11.561], [6.63, 10.237, 9.553], [8.094, 9.523, 9.264], [2.228, 7.192, 6.001], [8.838, 2.977, 13.75], [4.264, 2.882, 6.162], [7.805, 0.562, 6.216], [8.265, 0.832, 7.762], [0.388, 6.252, 11.287], [5.685, 3.489, 9.893], [5.764, 7.494, 12.755], [6.435, 10.212, 6.212], [4.238, 3.925, 7.42], [4.086, 3.498, 10.021], [4.31, 6.599, 7.3], [1.138, 6.703, 10.001], [3.308, 7.849, 7.01], [4.073, 3.544, 13.124], [1.06, 8.047, 9.039], [9.833, 1.11, 9.768], [7.058, 3.302, 5.9], [8.376, -0.088, 14.158], [4.53, 9.738, 13.1], [5.545, 3.432, 5.283], [0.199, 7.421, 7.796], [9.38, 5.691, 11.17], [2.204, 6.888, 19.797], [4.919, 6.878, 19.834], [4.618, 3.218, 21.93], [0.736, 3.22, 23.404], [6.264, 8.466, 19.342], [3.464, -0.41, 18.248], [6.033, 4.972, 21.447], [3.504, 4.967, 21.642], [3.178, -0.284, 23.452], [5.0, 8.536, 17.686], [7.281, 1.467, 23.03], [1.523, 5.18, 19.385], [8.755, 4.968, 21.642], [7.282, 8.466, 23.03], [2.374, 1.071, 12.144], [6.815, 2.612, 17.544], [8.902, 4.509, 17.8], [8.427, 6.716, 23.454], [5.987, 3.22, 23.402], [6.03, 1.47, 21.444], [2.343, 2.127, 15.87], [2.033, 8.465, 23.032], [4.906, 3.288, 19.772], [9.477, 1.517, 18.01], [2.032, 4.966, 23.032], [4.619, 6.718, 21.931], [10.106, -0.358, 19.665], [7.452, 3.09, 19.884], [2.032, 1.467, 23.03], [0.736, -0.28, 23.403], [8.291, 1.502, 13.893], [9.869, 3.218, 21.93], [9.868, 6.719, 21.93], [0.736, 6.722, 23.406], [0.782, 1.471, 21.446], [2.134, 2.984, 19.288], [1.962, 0.944, 17.499], [8.954, 6.669, 18.19], [5.744, 5.214, 19.301], [3.505, 8.466, 21.642], [5.797, 5.603, 17.158], [10.038, 4.494, 16.047], [8.428, -0.284, 23.453], [0.756, 3.094, 16.537], [1.712, 7.199, 16.25], [2.155, -0.299, 19.7], [3.177, 6.714, 23.454], [3.504, 1.469, 21.641], [4.722, 2.183, 13.738], [8.754, 8.468, 21.642], [0.789, 1.386, 19.233], [3.178, 3.217, 23.456], [2.28, 8.535, 17.656], [9.868, -0.282, 21.929], [4.908, -0.442, 19.785], [6.168, 1.541, 19.282], [7.312, -0.071, 18.994], [4.617, -0.282, 21.929], [5.986, -0.278, 23.403], [0.783, 4.972, 21.448], [8.754, 1.469, 21.64], [5.986, 6.721, 23.405], [1.014, 8.44, 19.366], [0.782, 8.471, 21.446], [3.625, 6.899, 15.787], [10.165, 3.173, 19.764], [7.283, 4.966, 23.032], [6.033, 8.471, 21.447], [3.491, 4.954, 18.586], [4.388, 1.444, 18.243], [8.428, 3.216, 23.454], [8.877, 9.968, 17.718], [3.404, 2.184, 9.504], [8.489, -0.332, 15.783], [3.561, 0.661, 13.25], [7.741, 8.288, 17.952], [0.89, 8.358, 14.974], [6.135, 3.732, 15.836], [1.224, 4.491, 13.552], [0.476, 7.474, 12.366], [10.207, 8.362, 17.731], [1.444, 1.3, 9.979], [0.707, 5.797, 17.514], [10.153, 6.704, 19.807], [10.451, 3.314, 13.992], [8.685, 2.999, 18.666], [2.869, 0.544, 14.883], [0.887, 5.589, 14.901], [6.513, 7.778, 15.57], [10.302, 8.385, 13.616], [8.328, 3.662, 15.17], [3.662, 3.164, 18.412], [9.785, 10.022, 13.433], [7.353, 6.396, 19.401], [5.164, 7.188, 16.516]]}, "run_times": ["melt and quench of 2 cells with the learned potential PET-MAD, 64 runs (167 atoms): 2,322 to 6,673 s each on 4 vCPUs (AMD EPYC, Intel Xeon).", "r²SCAN relaxation, 127 runs (167 atoms): 107 to 737 s each on 16 vCPUs (AMD EPYC, Intel Xeon).", "HSE06 single point, 4 runs (167 atoms): 471 to 529 s each on 16 vCPUs (AMD EPYC)."]}